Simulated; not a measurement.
{"formula": "PbC12N4H10Br2", "space_group": "P-1", "property": "point defect", "of": {"defect": "O on N's site", "site": ["N", "2i", 0.4851, 0.5581, 0.4728]}, "method": {"name": "HSE06 supercell at one k-point, with the atoms held where r²SCAN+rVV10 left them after a search in PBEsol, and corrected for its size", "program": "VASP 6.6.1, with our DFT code for the band gap and the permittivities, and pydefect 0.10.1 for the correction"}, "notes": ["Charges from +1 to −1 were calculated, in a supercell of 87 atoms whose images lie 10.3 Å apart. There, at one mean-value k-point, away from Γ, VASP relaxed twelve defect structures with PBEsol, and then, with r²SCAN+rVV10, the best at each charge that the defect held. A relaxation stops, often at its first step in the second functional, once it is predicted to gain under 4 meV more in the first or 8 meV in the second, and that gain is counted. One that runs out of steps may have up to 50 meV left. The size correction (after Kumagai and Oba) uses a static permittivity of 4.2 to 9.0 by axis. Of two sites it is on the one that is lowest at a charge of +1, by 0.06 eV in PBEsol. Its other charges were started only there, and on another site its levels may differ.", "Only the nearest neighbours are listed, so longer bonds may be left out.", "In such a compound of Pb, HSE06's gap may be too wide as well as too narrow, and the levels' depths err with it."], "caution": "Some of these results are doubtful; see the notes after them.", "values": {"host_band_gap_eV": 2.5, "stable_charges": [1, 0], "further_charges_may_be_stable": true, "transition_levels": [{"charges": "+1/0", "above_valence_band_eV": 0.93, "below_conduction_band_eV": 1.56}]}, "structure": {"cell": {"a": 4.106, "b": 9.303, "c": 10.614, "alpha": 108.6, "beta": 94.8, "gamma": 91.84}, "sites": [["Pb", "1a", 0, 0, 0], ["C", "2i", 0.0389, 0.4074, 0.8062], ["C", "2i", 0.0929, 0.3061, 0.876], ["C", "2i", 0.1729, 0.6383, 0.3114], ["C", "2i", 0.2418, 0.5304, 0.3823], ["C", "2i", 0.2452, 0.8805, 0.2795], ["C", "2i", 0.3155, 0.7867, 0.3551], ["N", "2i", 0.0463, 0.8351, 0.1653], ["N", "2i", 0.4851, 0.5581, 0.4728], ["H", "2i", 0.088, 0.425, 0.3542], ["H", "2i", 0.1579, 0.5209, 0.8421], ["H", "2i", 0.2541, 0.3376, 0.9684], ["H", "2i", 0.3534, 0.9959, 0.3086], ["H", "2i", 0.4804, 0.8258, 0.446], ["Br", "2i", 0.4489, 0.7902, 0.8299]], "relaxed_in": "r²SCAN+rVV10", "starting_structure": "a measured one from the Crystallography Open Database"}, "ground_state": {"method": "r²SCAN+rVV10", "program": "our DFT code", "energy_above_hull_meV_per_atom": 253, "magnetic_order": "none"}, "notes_on_the_results": {"notes": ["VASP then ran HSE06 on two of the defect's structures and on the perfect cell, with the atoms held. Those are the states that were stable in r²SCAN or might become so, and the hybrid hasn't tested any other charge. The valence-band top is the perfect cell's highest level, moved by r²SCAN's step from its k-point to the true top, and the gap of 2.5 eV is HSE06's by our DFT code. These values leave out spin–orbit coupling, which narrows the ground state's gap by 0.03 eV.", "As the Fermi level rises through the gap, the defect's charge goes from +1 to 0. (+1/0) lies 0.93 eV above the valence-band top and 1.56 eV below the conduction-band bottom. No negative state was found to be stable in the gap.", "Counting from the valence-band top, the study from r²SCAN+rVV10's energies, in the same gap, has (+1/0) at 0.80 eV.", "At a charge of +1, it has 1 C at 1.35 Å and 1 N at 1.42 Å, where N had 1 C at 1.29 Å and 1 N at 1.38 Å, and lies 0.3 Å off the site, and one Br atom has moved 0.8 Å towards the defect's site. At a charge of 0, with one unpaired electron and 46% of the atoms' spin on one C and one N, it has 1 C at 1.35 Å and 1 N at 1.41 Å, where N had 1 C at 1.29 Å and 1 N at 1.38 Å.", "At a charge of −1 the extra electrons spread widely from each of the search's usual starting structures that settled in PBEsol, whose conduction band lies too low. A DX centre isn't ruled out.", "The remaining notes are on the crystal's structure and ground state.", "Spin–orbit coupling narrows the gap in r²SCAN+rVV10 little, if at all. In our tests on such compounds of Pb, Bi or Po, that gap was typically 20 to 30% narrower than HSE06's, which may itself be too wide."], "on_the_method": {"known_error": "Twenty donors' levels were 0.13 eV from measured ones on average, but the eight deeper than 0.1 eV were 0.3 off and the worst 1.2."}}, "run_times": {"this_property": ["Our DFT code, r²SCAN single point, 2 runs (29 atoms): 8 s (30 k-points) and 11 s (120 k-points) on 16 vCPUs (AMD EPYC).", "Our DFT code, r²SCAN single point with band energies, 3 runs (29 atoms, 30 k-points): from 6 s (bands at 23 k-points) to 15 s (bands at 15 k-points) on 16 vCPUs, summing to 33 s.", "Our DFT code, HSE06 single point with band energies (29 atoms, 30 k-points, bands at 3 k-points): 6.4 min on 16 vCPUs (Intel Xeon).", "Our DFT code, r²SCAN single point with band energies (29 atoms, 63 k-points, bands at 4 k-points): 8 s on 16 vCPUs (AMD EPYC).", "Our DFT code, r²SCAN DFPT Γ-point phonons, permittivity and Born charges with their ground state (29 atoms, 48 k-points, further k-points of its own for the field's response): 1.9 min on 16 vCPUs (Intel Xeon).", "pydefect, finite-size charge corrections, 12 runs: 2 to 4 s each on 4 vCPUs (AMD EPYC), summing to 30 s.", "Its runs, timed or not, include those on the perfect crystal, and the semilocal search for the defect's structures."]}}